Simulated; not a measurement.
{"formula": "La6Ni6P17", "space_group": "I-43m", "property": "optical response and colour of a metal", "method": {"name": "r²SCAN", "program": "dft", "known_error": "In our tests on 21 metals, its reflectance near 633 nm missed the measured one by 4 percentage points in the median, but by 19 to 28 in copper, TiN and AuAl₂, and in an earlier test by 38 in VN."}, "notes": ["The spectrum is that of independent particles, without local fields or spin–orbit coupling. The free electrons' damping isn't calculated, but taken as 0.1 eV. The transitions between bands are smeared by 0.1 eV, and their lifetimes, which would smooth peaks and dips, are left out.", "A reflectance is a flat surface's at normal incidence, and the colour is that of its mirror reflection in daylight. They and ε are means over polarisations. The film is free-standing and has that mean ε, and the sunlight is AM1.5G. The sphere is far smaller than the wavelength, and a value for a range is a mean over photon energy.", "r²SCAN misplaces the f levels of La, so the transitions from or to them are unreliable.", "The lowest plasmon is taken as the first energy at which ε₁ rises through zero with an ε₂ under 2, or under 5 if that zero is sharp. The strongest peak of energy loss can lie far higher. Over 8 eV ε₁ often grazes zero, so the plasmon can be many eV wide, and another zero could have counted. Its energy hasn't been tested against measurement."], "values": {"unscreened_plasma_energy_of_free_electrons_eV": 1.6, "lowest_plasmon_eV": 16.07, "interband_onset_eV": null, "reflectance_percent": {"450 nm": 44, "550 nm": 50, "633 nm": 46, "650 nm": 45}, "permittivity_at_633_nm": {"ε1": 19, "ε2": 14}, "interband_ε2": {"0.5 eV": 16, "0.75 eV": 9.0, "1 eV": 8.6, "1.25 eV": 8.8, "1.5 eV": 10, "2 eV": 15, "3 eV": 15, "5 eV": 11}, "colour_CIELAB": {"L*": 75, "a*": -5, "b*": 4, "C*": 6}, "sunlight_absorbed_by_an_opaque_piece_percent": 56, "daylight_through_a_10_nm_film_percent": 21, "absorption_of_a_small_sphere_in_water_um2_per_um3": {"400 to 700 nm": 9.7, "700 to 1350 nm": 2.7}, "mean_interband_ε2_from_800_to_2500_nm": 9.8}, "structure": {"cell": {"a": 10.195}, "sites": [["La", "12e", 0.2896, 0, 0], ["Ni", "12d", 0.25, 0.5, 0], ["P", "2a", 0, 0, 0], ["P", "8c", 0.2151, 0.2151, 0.2151], ["P", "24g", 0.1992, 0.1992, 0.4327]], "relaxed_in": "r²SCAN", "starting_structure": "a calculated one from the Materials Project"}, "ground_state": {"method": "r²SCAN", "program": "dft", "energy_above_hull_meV_per_atom": 0, "magnetic_order": "none"}, "notes_on_the_results": {"notes": ["The mean ε₁ first rises through zero at 0.30 eV, but with an ε₂ of 22 that is too damped to count as a plasmon. The lowest zero that is sharp, or has little loss, is the plasmon at 16.07 eV.", "Up to 8 eV, the mean ε₂ of the transitions between bands has local peaks of 22 at 2.4 eV and 15 at 4.0 eV. It is already over 1 at 0.3 eV, the lowest energy that is looked at, so no onset is given. A clear window, in which it stays under 1 just above the plasmon, is looked for only where the plasmon lies under 5 eV.", "The absorption of a small sphere of it in water has no strong, clear peak between 0.5 and 5 eV, but rises to 39 μm² per μm³ by 5 eV. The sphere's plasmon needs ε₁ near −3.5 and a small ε₂."]}, "run_times": {"this_property": ["r²SCAN single point with independent-particle optics (29 atoms, 5×5×5 k-mesh, 256 empty bands): 21 min on 16 vCPUs (AMD EPYC)."]}}